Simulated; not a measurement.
{"formula": "ZnMoN2", "space_group": "P6_3/mmc", "property": "Seebeck coefficient against doping and temperature", "of": {"carriers": "holes"}, "method": {"name": "Boltzmann equation at a constant relaxation time, on HSE06's bands with spin–orbit coupling, as our own script fitted them to its levels and r²SCAN's", "program": "The DFT code and BoltzTraP2 26.3.1", "known_error": "In our tests on 16 doped crystals with gaps under 1 eV in r²SCAN, it missed 66 measured coefficients by 20 μV/K in the median, and nine in ten by under 70. Our checks add no k-points between the lines that a note describes, so a value can occasionally be off by several times what they show, above all where many bands cross near an edge, as in a supercell."}, "notes": ["Each mass is that of one parabolic band with as many holes and the same conductivity or Seebeck coefficient. Those are of the holes alone, and count the undoped crystal's own among them.", "The values without an axis are for grains of all orientations side by side.", "While one sign of carrier conducts, the coefficient depends on how the relaxation time changes with energy, and not on its length. The second set of values has scattering in proportion to the density of states, which in doped crystals missed measurements by more, nearly always falling short, and sometimes had the wrong sign.", "The highest power factor is sought among the dopings of 10¹⁷ to 10²¹ per cm³ that give the coefficient the carriers' own sign, and leave the Fermi level within 0.5 eV of the gap.", "Doping only moves the Fermi level in the static crystal's bands, which is crude at 10²¹ per cm³. Phonon drag and polarons are left out, and whether the crystal can be so doped or so heated isn't calculated."], "caution": "Some of these results are doubtful; see the notes after them.", "values": {"net_doping_per_cm3": [1e+18, 1e+19, 1e+20, 1e+21], "seebeck_coefficient_microvolt_per_K": {"300 K": [449, 255, 93, 22], "600 K": [539, 342, 159, 44], "900 K": [458, 393, 205, 65]}, "seebeck_coefficient_with_scattering_by_density_of_states_microvolt_per_K": {"300 K": [406, 214, 66, 11], "600 K": [494, 298, 122, 23], "900 K": [508, 348, 163, 36]}, "seebeck_coefficient_by_axis_microvolt_per_K": {"a": {"300 K": [450, 256, 93, 22], "600 K": [540, 343, 159, 44], "900 K": [478, 394, 205, 65]}, "c": {"300 K": [448, 254, 92, null], "600 K": [538, 341, 158, null], "900 K": [410, 392, 204, null]}}, "conductivity_over_relaxation_time_1e18_per_ohm_m_s": {"300 K": [0.04, 0.4, 3.9, 36], "600 K": [0.039, 0.39, 3.9, 36], "900 K": [0.046, 0.39, 3.9, 36]}, "conductivity_over_relaxation_time_by_axis_1e18_per_ohm_m_s": {"a": {"300 K": [0.042, 0.42, 4.2, 39], "600 K": [0.042, 0.42, 4.2, 39], "900 K": [0.048, 0.41, 4.1, 39]}, "c": {"300 K": [0.035, 0.35, 3.4, null], "600 K": [0.035, 0.35, 3.4, null], "900 K": [0.042, 0.34, 3.4, null]}}, "undoped_seebeck_coefficient_microvolt_per_K": {"600 K": -187, "900 K": -137}, "undoped_seebeck_coefficient_with_scattering_by_density_of_states_microvolt_per_K": {"600 K": 446, "900 K": 329}, "undoped_seebeck_coefficient_by_axis_microvolt_per_K": {"a": {"600 K": -92, "900 K": -66}, "c": {"600 K": -356, "900 K": -264}}, "undoped_conductivity_over_relaxation_time_1e18_per_ohm_m_s": {"600 K": 0.00061, "900 K": 0.026}, "undoped_conductivity_over_relaxation_time_by_axis_1e18_per_ohm_m_s": {"a": {"600 K": 0.00058, "900 K": 0.025}, "c": {"600 K": 0.00066, "900 K": 0.028}}, "undoped_carriers_of_each_sign_per_cm3": {"600 K": 6700000000000000.0, "900 K": 3e+17}, "fermi_level_below_the_valence_band_top_eV": {"300 K": [-0.07, 0.0, 0.1, 0.49], "600 K": [-0.19, -0.07, 0.08, 0.48], "900 K": [-0.33, -0.16, 0.05, 0.48]}, "conductivity_mass_in_electron_masses": {"300 K": [0.71, 0.71, 0.72, 0.78], "600 K": [0.72, 0.72, 0.72, 0.78], "900 K": [0.72, 0.72, 0.73, 0.78]}, "seebeck_mass_in_electron_masses": {"300 K": [0.71, 0.71, 0.71, 0.73], "600 K": [0.71, 0.71, 0.71, 0.74], "900 K": [0.72, 0.72, 0.72, 0.73]}, "highest_power_factor_over_relaxation_time_1e10_W_per_m_K2_s": {"300 K": 3.6, "600 K": 10, "900 K": 18}, "doping_at_that_power_factor_per_cm3": {"300 K": 5e+19, "600 K": 2e+20, "900 K": 3e+20}, "seebeck_coefficient_at_that_power_factor_microvolt_per_K": {"300 K": 129, "600 K": 130, "900 K": 131}, "gap_of_these_bands_eV": 0.98}, "structure": {"cell": {"a": 2.905, "c": 10.694}, "sites": [["Zn", "2a", 0, 0, 0], ["Mo", "2c", "1/3", "2/3", 0.25], ["N", "4f", "1/3", "2/3", 0.6294]], "relaxed_in": "r²SCAN", "starting_structure": "a calculated one from the Open Quantum Materials Database"}, "ground_state": {"method": "r²SCAN", "program": "dft", "energy_above_hull_meV_per_atom": 22, "magnetic_order": "none"}, "notes_on_the_results": {"notes": ["The bands are r²SCAN's, corrected by a fit to HSE06's own levels at 48 k-points. Near the edges the fit misses a point that is left out of it by about 1 meV, on average.", "The bands have a gap of 0.98 eV, against a gap of 0.48 eV in r²SCAN with spin–orbit coupling.", "Within 0.3 eV of their top, the valence bands have maxima at Γ (one valley).", "The sums count the calculated bands' states within 1.2 eV of the band edges, with BoltzTraP2's limit on the Fermi function's argument (fd._FD_XMAX) set to 60. For the second set, our script finds the mean squared velocity at each energy in bins of 0.005 meV, on up to eight randomly shifted k-meshes.", "BoltzTraP2 interpolated the bands from 360 k-points that symmetry leaves distinct, and misses further points near the edges by about 1 meV. The crystal's lattice planes lie up to 10.7 Å apart, so each k-point near a band edge was put on a line of 16 across the zone, at right angles to those planes. As a check, the sums were repeated with lines of half as many, and with a Fourier series that is smoother from one line to the next, each time with other random shifts. That changes the given tables of Seebeck coefficients and conductivities by 5% or less, with a coefficient's size taken as at least 86 μV/K and at most 500. Any that it changes by over 5%, or doesn't give, is null, as is an axis's coefficient wherever its conductivity is. So is any mass or power factor that rests on one, or itself changes by over 10%, or whose best doping isn't settled.", "The undoped crystal's own electrons and holes change the coefficient by 10 μV/K or more up to 10¹⁸ per cm³ at 900 K, and the second set's often at heavier doping and lower temperature too. Those values hang on the gap, and on giving electrons and holes the same relaxation time.", "The undoped values hang on the gap, and the coefficient above all on the assumption that electrons and holes have the same relaxation time. At 600 and 900 K the two sets disagree even in its sign, so the bands alone don't settle it. At 600 K they hold only for a perfect crystal, since a real one's defects can outnumber so few carriers. At 300 K so few carriers cross the gap that they aren't given.", "The remaining notes are on the crystal's structure and ground state.", "Another structure of this formula, one from the Materials Project in space group P6_3mc, lies 15 meV per atom below the crystal.", "In r²SCAN, a gap as narrow as this crystal's is often half the real one, or less."]}, "run_times": {"this_property": ["r²SCAN+SOC single point with band energies, 2 runs (8 atoms, 300 k-points): 8 s (bands at 63 k-points) and 9 s (bands at 112 k-points) on 16 vCPUs (AMD EPYC).", "r²SCAN+SOC single point with band energies, 2 runs (8 atoms, 300 k-points): 11 s (bands at 16 k-points) and 12 s (bands at 3 k-points) on 4 vCPUs (AMD EPYC).", "Gaussian-process model of a hybrid's correction to the bands, 3 runs: 1 to 2 s each on 4 vCPUs (AMD EPYC), summing to 4 s.", "HSE06+SOC single point with band energies, 2 runs (8 atoms, 98 k-points, light settings): 43 s (bands at 18 k-points) and 44 s (bands at 14 k-points) on 16 vCPUs (AMD EPYC).", "r²SCAN+SOC single point with band energies, 2 runs (8 atoms, 300 k-points, bands at 114 k-points): 15 s each on 16 vCPUs (Intel Xeon).", "BoltzTraP2, band interpolation and Boltzmann transport, 3 runs (8 atoms, 4 bands): from 10 s to 14 s (both of those: 360 irreducible k-points) on 4 vCPUs (AMD EPYC), summing to 35 s.", "BoltzTraP2, band interpolation and search for valleys (8 atoms, 4 bands, 138 irreducible k-points): 3 s on 4 vCPUs (AMD EPYC).", "Together these used 40 vCPU-minutes."]}}